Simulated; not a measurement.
{"formula": "TlHgPuCl6", "space_group": "P-31c", "property": "electric field gradients and quadrupole couplings", "method": {"name": "r²SCAN+U (U = 1 eV on Pu)", "program": "dft", "known_error": "These runs use the DFT code's usual PAW data, as the ground state did."}, "notes": ["The gradients are for atoms at rest. Vzz is the tensor's principal value of largest size. A coupling is the size of eQVzz/h, for the isotope's tabulated quadrupole moment Q (Stone, IAEA, INDC(NDS)-0833, 2021).", "Spin–orbit coupling is left out, which can move the gradients at and beside Tl, Hg and Pu. In our tests it moved some heavy elements' by next to nothing, and Bi's in Bi₂Se₃ by over half.", "We haven't compared a gradient at Tl and Hg with measurement, so the known error doesn't cover it.", "The remaining notes are on the crystal's structure and ground state.", "With spin–orbit coupling a gap in r²SCAN+U is usually too narrow, so it needn't be nearer the real one than the gap without.", "r²SCAN+U can choose the wrong magnetic order, or give one to a crystal that really has none."], "caution": "Some of these results are doubtful; see the notes after them.", "structure": {"cell": {"a": 7.063, "c": 13.705}, "sites": [["Tl", "2b", 0, 0, 0], ["Hg", "2c", "1/3", "2/3", 0.25], ["Pu", "2d", "2/3", "1/3", 0.25], ["Cl", "12i", -0.0055, 0.3653, 0.6378]], "relaxed_in": "r²SCAN+U (U = 1 eV on Pu)", "starting_structure": "a calculated one from the Alexandria database"}, "values": {"sites": {"Tl": {"Vzz_1e21_V_per_m2": -1.33, "asymmetry": 0.51}, "Hg": {"Vzz_1e21_V_per_m2": -0.78, "asymmetry": 0.29, "Vzz_axis": "at 48° to its shortest bond (to Cl)", "isotope": "201Hg", "quadrupole_coupling_size_MHz": 7.31, "highest_NQR_line_MHz": 3.71}, "Pu": {"Vzz_1e21_V_per_m2": null}, "Cl": {"Vzz_1e21_V_per_m2": 7.18, "asymmetry": 0.82, "isotope": "35Cl", "quadrupole_coupling_size_MHz": 14.2, "highest_NQR_line_MHz": 7.84}}}, "ground_state": {"method": "r²SCAN+U", "program": "dft", "energy_above_hull_meV_per_atom": 54, "magnetic_order": "ferromagnetic", "kind_of_order_is_decided_in_this_method": false}, "notes_on_the_results": {"notes": ["In 10²¹ V/m², Vzz comes out as +11.0 (asymmetry 0.42) at Pu. That isn't given as a value, since the f shell may be partly filled, and this calculation can't be relied on for which of its orbitals are filled.", "The gradients are those of the magnetic state, whose order, uneven filling of the orbitals or slight distortion can give a site a gradient or an asymmetry that the structure's symmetry forbids. Where it makes a site's atoms differ, the largest is given. Vzz runs from −6.91 to +7.18 at Cl. An NQR line leaves out the hyperfine field of that order, which would split it.", "Where the asymmetry is near 1, Vzz's sign and axis say little.", "The remaining notes are on the crystal's structure and ground state.", "The ground state's moments on plutonium are the spins alone, without the orbital moments that spin–orbit coupling brings. The real moments on plutonium, and their order, may be quite different, or they may vanish.", "The magnetic order is undecided, since the lowest states are too close to rank with confidence. The spins lie 7.1 Å or more apart and hardly couple, so they would be paramagnetic at all but the lowest temperatures.", "An order of the f orbitals strains the crystal by up to 0.3% and shifts atoms by up to 0.03 Å, which is averaged out in the structure that is given.", "The electrons with a U may settle in several states, and this is the lowest that a search found in this cell."]}, "run_times": {"this_property": ["r²SCAN+U single point with electric field gradients (18 atoms, 75 k-points, spin-polarised): 2.8 min on 16 vCPUs (Intel Xeon)."]}}